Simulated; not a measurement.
{"formula": "PdAgAu2", "space_group": "P4/mmm", "property": "optical response and colour of a metal", "method": {"name": "r²SCAN", "program": "dft", "known_error": "In our tests on 21 metals, its reflectance near 633 nm missed the measured one by 4 percentage points in the median, but by 19 to 28 in copper, TiN and AuAl₂, and in an earlier test by 38 in VN."}, "notes": ["The spectrum is that of independent particles, without local fields or spin–orbit coupling. The free electrons' damping isn't calculated, but taken as 0.1 eV. The transitions between bands are smeared by 0.1 eV, and their lifetimes, which would smooth peaks and dips, are left out.", "A reflectance is a flat surface's at normal incidence, and the colour is that of its mirror reflection in daylight. They and ε are means over polarisations. The film is free-standing and has that mean ε, and the sunlight is AM1.5G. The sphere is far smaller than the wavelength, and a value for a range is a mean over photon energy.", "r²SCAN puts the filled d bands of Ag and Au too high, so any transitions from them begin too low, in a true metal by some tenths of an eV.", "The lowest plasmon is taken as the first energy at which ε₁ rises through zero with an ε₂ under 2, or under 5 if that zero is sharp."], "caution": "The crystal's structure or ground state is in some doubt; see the notes after the results.", "values": {"unscreened_plasma_energy_of_free_electrons_eV": 6.95, "least_unscreened_plasma_energy_over_polarisations_eV": 6.48, "polarisation_of_plasmon_and_onset": "none, as they are those of the mean ε", "lowest_plasmon_eV": null, "interband_onset_eV": null, "reflectance_percent": {"450 nm": 53, "550 nm": 58, "633 nm": 64, "650 nm": 65}, "permittivity_at_633_nm": {"ε1": -9.0, "ε2": 13}, "interband_ε2": {"0.5 eV": 45, "0.75 eV": 18, "1 eV": 18, "1.25 eV": 18, "1.5 eV": 17, "2 eV": 12, "3 eV": 8.8, "5 eV": 4.8}, "plasmonic_quality_−ε1/ε2_at_633_nm": 0.68, "colour_CIELAB": {"L*": 81, "a*": 1, "b*": 5, "C*": 5}, "sunlight_absorbed_by_an_opaque_piece_percent": 31, "daylight_through_a_10_nm_film_percent": 32, "width_of_hyperbolic_range_eV": 0.0, "absorption_of_a_small_sphere_in_water_um2_per_um3": {"400 to 700 nm": 23, "700 to 1350 nm": 4.9}, "mean_interband_ε2_from_800_to_2500_nm": 21}, "structure": {"cell": {"a": 2.896, "c": 7.984}, "sites": [["Pd", "1a", 0, 0, 0], ["Ag", "1b", 0, 0, 0.5], ["Au", "2h", 0.5, 0.5, 0.2427]], "relaxed_in": "r²SCAN", "starting_structure": "a calculated one from the Alexandria database"}, "ground_state": {"method": "r²SCAN", "program": "dft", "energy_above_hull_meV_per_atom": 15, "magnetic_order": "none"}, "notes_on_the_results": {"notes": ["The free electrons' plasma energy is 6.95 eV (7.2 across c and 6.5 along c). The mean ε₁ first rises through zero at 6.38 eV, but with an ε₂ of 3.6 that is too damped to count as a plasmon. With such a loss a zero counts only if its width is under a fifth of its energy, and this one's width is more than that energy. The mean ε has no plasmon up to 24 eV.", "The mean ε₂ of the transitions between bands is already over 1 at 0.3 eV, the lowest energy that is looked at, so no onset is given.", "At 633 nm, by axis, ε is −11 + 13i across c and −5.5 + 13i along c. Depending on the polarisation, it reflects 67% across c and 57% along c, a contrast of 10 points.", "The absorption of a small sphere of it in water has no strong, clear peak between 0.5 and 5 eV, but rises to 88 μm² per μm³ by 5 eV. The sphere's plasmon needs ε₁ near −3.5 and a small ε₂.", "From 6.03 eV to 6.58 eV, ε₁ is negative for one polarisation and positive for another. But to count as hyperbolic it has to be larger in size than ε₂ in both, and no such range is 0.05 eV wide. Within that stretch it comes nearest at 6.27 eV, where ε is −0.21 + 3.8i across c and 0.20 + 3.5i along c.", "The remaining notes are on the crystal's structure and ground state.", "The crystal lies 15 meV per atom above another structure of this formula, one from Alexandria in space group P4/mmm too but with its atoms arranged differently."]}, "run_times": {"this_property": ["r²SCAN single point with independent-particle optics (4 atoms, 864 k-points, 432-point k-mesh for the optics, 65 bands, k·p interpolation between the k-points): 38 s on 4 vCPUs (AMD EPYC)."]}}